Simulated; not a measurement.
{"formula": "CsNiCoCl6", "space_group": "P312", "property": "effective masses", "method": {"name": "r²SCAN+U+rVV10 without spin–orbit coupling or phonons, as the bare bands' conductivity masses, averaged over each edge's carriers at 300 K", "program": "The DFT code and BoltzTraP2 26.3.1"}, "notes": ["A carrier's mass is the harmonic mean over directions.", "The distance to the next band is the least at one k-point, among the states within 0.1 eV of the edge.", "A density-of-states mass is that of one band with both spins which would hold as many carriers.", "The moments are held in their order, which a real crystal may have lost at 300 K. Another order, even of nearly the same energy, can halve or double a heavy mass.", "These masses can depend strongly on the U, and with the same U two codes differed by a quarter in one of our tests. Real carriers in such a crystal may hop as small polarons, which are left out.", "Coordinates of k are in the reciprocal axes of the conventional cell.", "The remaining notes are on the crystal's structure and ground state.", "In our tests on five chlorides and bromides, the gap in r²SCAN with a U was up to 1.5 eV too narrow.", "r²SCAN+U+rVV10 can choose the wrong magnetic order, or give one to a crystal that really has none."], "caution": "Some of these results are doubtful; see the notes after them.", "structure": {"cell": {"a": 6.04, "c": 7.822}, "sites": [["Cs", "1a", 0, 0, 0], ["Ni", "1d", "1/3", "2/3", 0.5], ["Co", "1f", "2/3", "1/3", 0.5], ["Cl", "6l", 0.3705, 0.0153, 0.6677]], "relaxed_in": "r²SCAN+U+rVV10 (U = 2.4 eV on Ni and 2.3 eV on Co)", "starting_structure": "a calculated one from the Alexandria database"}, "values": {"electron_mass_mₑ": 21, "electron_masses_by_direction_mₑ": {"in the ab plane": 18, "along c": 28}, "electron_density_of_states_mass_mₑ": 21, "effective_density_of_conduction_states_at_300_K_per_cm3": 2.4e+21, "conduction_bottom_at": "near k = (0.43, −0.1, 0.39)", "distance_to_the_next_conduction_band_of_its_spin_eV": 0.0, "distance_to_the_conduction_bottom_of_the_other_spin_eV": 0.01, "hole_mass_mₑ": 6.2, "hole_masses_by_direction_mₑ": {"in the ab plane": 4.8, "along c": 14}, "hole_density_of_states_mass_mₑ": 7.2, "effective_density_of_valence_states_at_300_K_per_cm3": 4.8e+20, "valence_top_at": "near k = (0, 0, 0.06)", "distance_to_the_next_valence_band_of_its_spin_eV": 0.0, "distance_to_the_valence_top_of_the_other_spin_eV": 0.27}, "ground_state": {"method": "r²SCAN+U+rVV10", "program": "dft", "energy_above_hull_meV_per_atom": 93, "magnetic_order": "ferromagnetic", "kind_of_order_is_decided_in_this_method": false}, "notes_on_the_results": {"notes": ["HSE06 puts the conduction bottom at K, so the electrons' masses may differ from these.", "The remaining notes are on the crystal's structure and ground state.", "The magnetic order is undecided, since the lowest states are too close to rank with confidence."], "on_the_method": {"known_error": "We have no test on magnets or on bands as narrow as its electrons' and holes', whose masses depend strongly on the functional and the U, and whose real carriers often hop as small polarons."}}, "run_times": {"this_property": ["r²SCAN+U+rVV10 single point with band energies, 5 runs (9 atoms, 144 k-points, spin-polarised): from 14 s (bands at 52 k-points) to 1.9 min (bands at 265 k-points) on 16 vCPUs, summing to 4.1 min.", "BoltzTraP2, band interpolation and Boltzmann transport (9 atoms, 10 bands, 277 irreducible k-points): 7 s on 4 vCPUs (Intel Xeon).", "Together these used 66 vCPU-minutes."]}}